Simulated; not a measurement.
{"formula": "EuSi2", "space_group": "I4_1/amd", "property": "altermagnetism and spin splitting", "method": {"name": "r²SCAN", "program": "dft", "known_error": "Its classing of a given order agreed with a second analysis for all 137 antiferromagnets in our tests, so it is as sure as the calculated order and structure."}, "notes": ["The remaining notes are on the crystal's structure and ground state.", "r²SCAN puts Eu's filled 4f levels too high, which narrows the gap of a compound of divalent Eu or closes it, and its volume can be 5% too small. It also binds trivalent Eu too weakly, by about 0.6 eV for each Eu atom beyond its usual error, in our test against measurement.", "r²SCAN can choose the wrong magnetic order in a metal."], "caution": "The crystal's structure or ground state is in some doubt; see the notes after the results.", "structure": {"origin_choice": 2, "cell": {"a": 4.274, "c": 13.635}, "sites": [["Eu", "4a", 0, 0.75, 0.125], ["Si", "8e", 0, 0.25, 0.2906]], "relaxed_in": "r²SCAN", "starting_structure": "a measured one from the Crystallography Open Database"}, "values": {"is_altermagnet": false, "largest_spin_moment_within_a_sphere_μB": 6.73}, "ground_state": {"method": "r²SCAN", "program": "dft", "energy_above_hull_meV_per_atom": 0, "magnetic_order": "antiferromagnetic"}, "notes_on_the_results": {"notes": ["In the calculated order, spins are opposed in 1/4 of the Eu–Eu pairs at 4.02 Å and in half at 4.27 Å. The real crystal's pattern can be another.", "It isn't an altermagnet, since a translation takes one spin's atoms to the other's, which makes the two spins' bands the same at every k-point. None of the orders that were searched is one.", "The remaining notes are on the crystal's structure and ground state.", "Learned potentials relaxed some other structures of this formula and put them higher, and DFT didn't calculate them, so one may still be lower."]}}